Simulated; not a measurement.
{"formula": "Ca2FeAgN", "space_group": "P4/mmm", "property": "electric field gradients and quadrupole couplings", "method": {"name": "r²SCAN", "program": "dft", "known_error": "In our tests on 74 crystals, none a known magnet or with a U, 83 quadrupole couplings lay typically 10% from the measured ones, but small ones can be far off, and in four salts with nearly degenerate d orbitals Fe's Mössbauer splittings were mostly 1.6 to 3 times too large."}, "notes": ["The gradients are for atoms at rest. Vzz is the tensor's principal value of largest size. A coupling is the size of eQVzz/h, for the isotope's tabulated quadrupole moment Q (Stone, IAEA, INDC(NDS)-0833, 2021).", "The gradients are those of the magnetic state, whose order, uneven filling of the orbitals or slight distortion can give a site a gradient or an asymmetry that the structure's symmetry forbids. Where it makes a site's atoms differ, the largest is given. An NQR line leaves out the hyperfine field of that order, which would split it.", "The remaining notes are on the crystal's structure and ground state.", "r²SCAN can give a metal moments that are too large, or that the real one lacks, and can choose the wrong order.", "r²SCAN puts the magnetic metals Cr, Fe and Co too low in energy beside many of their compounds, so this crystal's energy above the hull may be too high."], "caution": "Some of these results are doubtful; see the notes after them.", "structure": {"cell": {"a": 5.063, "c": 3.662}, "sites": [["Ca", "2e", 0, 0.5, 0.5], ["Fe", "1a", 0, 0, 0], ["Ag", "1c", 0.5, 0.5, 0], ["N", "1b", 0, 0, 0.5]], "relaxed_in": "r²SCAN", "starting_structure": "a calculated one from the Alexandria database"}, "values": {"sites": {"Ca": {"Vzz_1e21_V_per_m2": -4.84, "asymmetry": 0.03, "isotope": "43Ca", "quadrupole_coupling_size_MHz": 4.77, "highest_NQR_line_MHz": 1.02}, "Fe": {"Vzz_1e21_V_per_m2": -9.91, "asymmetry": 0.0}, "Ag": {"Vzz_1e21_V_per_m2": -1.9, "asymmetry": 0.0}, "N": {"Vzz_1e21_V_per_m2": -1.52, "asymmetry": 0.0, "Vzz_axis": "along c (towards a neighbouring Fe)", "isotope": "14N", "quadrupole_coupling_size_MHz": 0.75, "highest_NQR_line_MHz": 0.562}}}, "ground_state": {"method": "r²SCAN", "program": "dft", "energy_above_hull_meV_per_atom": 64, "magnetic_order": "antiferromagnetic"}, "notes_on_the_results": {"notes": ["By Löwdin's projections, N's p orbital along the axis of Vzz holds 1.47 electrons, and the two across it 1.47 each on average. These counts move charge from anions to cations, so they compare only between sites with like neighbours, and to about 0.03 electron. In our tests an imbalance of under 0.2 electron followed the gradient poorly.", "At Ca, Fe and Ag, a coarser mesh of k-points may change the gradient by up to a quarter, or by 0.04 × 10²¹ V/m² where it is small."]}, "run_times": {"this_property": ["r²SCAN single point with electric field gradients, 2 runs (10 atoms, spin-polarised): 23 s (10×10×10 k-mesh) and 31 s (13×13×13 k-mesh) on 16 vCPUs (AMD EPYC).", "r²SCAN single point (10 atoms, 8×8×8 k-mesh, spin-polarised): 15 s on 16 vCPUs (AMD EPYC).", "Together these used 18 vCPU-minutes."]}}